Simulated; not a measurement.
{"formula": "Ta2NbMn9", "space_group": "P1", "property": "magnetic ground state among collinear orders", "method": {"name": "r²SCAN", "program": "dft", "known_error": "On metals of V to Ni other than oxides and halides in our tests, it told rightly whether a magnet has a net moment or is an antiferromagnet in 82 of 96, made strong magnets' net moments 14% too large on average, and gave moments to 13 of 22 that have no magnetic order. Its competing phases and elements may have used any of our builds. Put on one zero, their energies agreed within 0.13 meV per atom in nine of ten, but about one magnetic run in fifty ended in another state."}, "notes": ["The moments are spins alone, and a site's is that within a sphere whose radius is about 0.4 of its atom's shortest bond.", "A label such as Ta2 counts that element's sites, in the structure's order.", "The values with spin–orbit coupling rest on a further run, with no atom moved and the spins started along c. All the others leave it out.", "The polarisation is averaged over about 0.1 eV.", "Moments that are too large can reverse the polarisation's sign, as they do in iron.", "In our tests r²SCAN made most magnetic metals' net moments too large, a few by over half. A weak moment can be several times too large, and even a large one may not be real.", "r²SCAN's large moments on Mn made several metals' volumes over 5% too large in our tests."], "caution": "Some of these results are doubtful; see the notes after them.", "structure": {"cell": {"a": 4.915, "b": 4.927, "c": 8.031, "alpha": 90.08, "beta": 90.26, "gamma": 119.76}, "sites": [["Ta", "1a", 0, 0, 0], ["Ta", "1a", 0.3318, 0.6674, 0.1328], ["Nb", "1a", 0.3385, 0.6644, 0.5013], ["Mn", "1a", 0.0015, 0.0044, 0.6266], ["Mn", "1a", 0.3367, 0.182, 0.3108], ["Mn", "1a", 0.4734, 0.5274, 0.8128], ["Mn", "1a", 0.4845, 0.0113, 0.8169], ["Mn", "1a", 0.6618, 0.3263, 0.5645], ["Mn", "1a", 0.6621, 0.3389, 0.0637], ["Mn", "1a", 0.842, 0.1815, 0.3096], ["Mn", "1a", 0.8548, 0.7044, 0.3159], ["Mn", "1a", 0.988, 0.5169, 0.8154]], "relaxed_in": "r²SCAN", "starting_structure": "a calculated one, made by putting other elements into a structure from the Materials Project or the Crystallography Open Database and relaxing it with the learned potential PET-OMat"}, "values": {"magnetic_order": "ferrimagnetic", "kind_of_order_is_decided_in_this_method": false, "net_moment_μB_per_formula_unit": 4.24, "magnetisation_T": 0.29, "site_moments_μB": {"Ta2": -0.06, "Ta1": 0.1, "Nb": -0.44, "Mn1": 3.78, "Mn6": 2.74, "Mn5": 2.95, "Mn8": 2.87, "Mn7": -2.5, "Mn2": -2.51, "Mn4": -2.53, "Mn3": 2.81, "Mn9": -2.58}, "spin_polarisation_at_fermi_level_percent": 16, "with_spin_orbit": {"sizes_of_spin_moments_μB": {"Nb": 0.43, "Mn": {"from": 2.5, "to": 3.78}}, "net_spin_moment_μB_per_formula_unit": 4.23}, "without_it_on_the_same_k_points": {"sizes_of_spin_moments_μB": {"Nb": 0.44, "Mn": {"from": 2.5, "to": 3.78}}, "net_spin_moment_μB_per_formula_unit": 4.23}, "list_of_orders": [{"order": "spins opposed in 2/3 of the Mn–Mn pairs at 2.39 Å, 2/3 at 2.48 Å, half at 2.89 Å, 2/3 at 4.24 Å and 2/3 at 4.27 Å", "energy_meV_per_magnetic_atom": -59}, {"order": "the ground state's order (spins opposed in 2/3 of the Mn–Mn pairs at 2.39 Å, 2/3 at 2.48 Å, half at 2.89 Å, 3/5 at 4.24 Å and 2/3 at 4.27 Å)", "energy_meV_per_magnetic_atom": -56}, {"order": "spins opposed in 2/3 of the Mn–Mn pairs at 2.39 Å, half at 2.48 Å, 5/12 at 2.89 Å, 47% at 4.24 Å and 2/3 at 4.27 Å", "energy_meV_per_magnetic_atom": -52}, {"order": "spins opposed in none of the Mn–Mn pairs at 2.39 Å, all at 2.48 Å, 1/4 at 2.89 Å, 4/5 at 4.24 Å and none at 4.27 Å", "energy_meV_per_magnetic_atom": -34}, {"order": "spins opposed in none of the Mn–Mn pairs at 2.39 Å, half at 2.48 Å, 1/4 at 2.89 Å, 2/5 at 4.24 Å and none at 4.27 Å", "energy_meV_per_magnetic_atom": 0}]}, "ground_state": {"method": "r²SCAN", "program": "dft", "energy_above_hull_meV_per_atom": 46}, "notes_on_the_results": {"notes": ["By their coarse meshes of k-points, the list's energies can be several meV off.", "The crystal's relaxation began in space group P3m1 with 12 atoms in the primitive cell, and didn't keep that symmetry.", "The magnetic order is undecided, since the lowest states are too close to rank with confidence. One of them has a net moment of 9.4 μB per formula unit, and the values are for another. Spins are opposed in all of the Mn3–Mn4 pairs at 2.36 Å and in all of the Mn3–Mn9 pairs at 2.36 Å.", "This is the lowest state found from 91 collinear starts. The list's distances and energies, per Mn, are from rougher runs with fewer k-points, on one structure from earlier in the search, far from the final one. With the two compared states relaxed and with the full k-points, this state lies 61 meV per Mn below the state that parallel spins led to. The order that is lowest in the list has no final run to set against this one, so the pattern of the opposed spins is in doubt. Some spins of a parallel start turned over by themselves, so there is no relaxed parallel state to compare with. The list leaves out further states, from −22 up.", "By our own fit to the orders' energies, the couplings compete. So a non-collinear order, which this search leaves out, may be lower."]}}